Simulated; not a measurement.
{"formula": "Am(H2SO4)2(HSO4)2", "space_group": "P-1", "property": "orbital make-up of the electronic states", "method": {"name": "r²SCAN+rVV10, with Löwdin's projections of the states", "program": "our DFT code", "known_error": "In our tests on 61 crystals, our DFT code and VASP agreed within 0.05 eV on a centre and 1 point on a share nine times in ten, but another choice of orbitals often changes a share by 10 to 60% of itself, and typically moves a centre by 0.1 eV, or by 0.3 for an early metal's d and 0.7 for a metal's p."}, "notes": ["Our DFT code projects the states on free atoms' orbitals, made orthogonal by Löwdin's method, and our own script averages over energy, so counts and shares are approximate.", "A shell's centre is the mean energy of the middle 80% of its filled states, over all its element's atoms, and its marks are the means around their 10% and 90% points. Its count includes its share of the bonds, so a formally empty shell has one too.", "Energies are from the valence-band top, and states are counted down to −12 eV. A shell may have gaps between its marks, so its centre is a mean and needn't be a level. Weight in a distant band can pull a mark far out, and the centre too.", "In reality the 5f states of Am are much changed by spin–orbit coupling and by correlation, which are left out, so their figures are only a rough guide.", "The shares of the highest filled and the lowest empty state are means over any states that are degenerate with them. Those within 0.3 eV can differ, since a flatter band nearby can outweigh that state.", "The d shell of Am is wide enough to take in part of the neighbours' states, so its weight in the filled states can be too high.", "The remaining notes are on the crystal's structure and ground state.", "Nearly all the compounds of Am from which the hull is built are copies of like elements' compounds, so a missing competing phase is likelier than usual.", "A partly filled 5f shell has several states in r²SCAN, and a calculation can end in one that is up to 0.1 eV per atom above the lowest, with another gap and another ranking of the magnetic orders. In our tests against measurement, r²SCAN bound trivalent americium too weakly, by about 0.8 eV for each Am atom, and tetravalent by 0.4. So it can make americium divalent where it really isn't.", "The ground state's moments on americium are the spins alone, without the orbital moments that spin–orbit coupling brings. In trivalent americium, the usual kind, the orbital moment cancels the spin, so americium may really have no moment.", "r²SCAN puts the filled 5f levels of americium too high and the empty ones too low, so the real gap may be much wider than r²SCAN's, as it was by 1.5 to 2 eV in our tests of three dioxides.", "With spin–orbit coupling a gap in r²SCAN+rVV10 is usually too narrow, so it needn't be nearer the real one than the gap without.", "r²SCAN+rVV10 can choose the wrong magnetic order, or give one to a crystal that really has none."], "caution": "Some of these results are doubtful; see the notes after them.", "structure": {"cell": {"a": 4.783, "b": 8.197, "c": 8.593, "alpha": 89.56, "beta": 72.91, "gamma": 77.71}, "sites": [["Am", "1a", 0, 0, 0], ["H", "2i", 0.265, 0.04, 0.4128], ["H", "2i", 0.3115, 0.4656, 0.6431], ["H", "2i", 0.3192, 0.5391, 0.1994], ["S", "2i", 0.0795, 0.3421, 0.2621], ["S", "2i", 0.5178, 0.8231, 0.2645], ["O", "2i", 0.0566, 0.7407, 0.8339], ["O", "2i", 0.163, 0.5472, 0.5995], ["O", "2i", 0.2339, 0.4622, 0.1448], ["O", "2i", 0.2848, 0.2392, 0.3348], ["O", "2i", 0.1835, 0.1613, 0.7382], ["O", "2i", 0.2867, 0.9176, 0.4222], ["O", "2i", 0.4407, 0.896, 0.1226], ["O", "2i", 0.4796, 0.6501, 0.2828]], "relaxed_in": "r²SCAN+rVV10", "starting_structure": "a guess, made by putting other elements into another crystal's structure, with its cell estimated from like compounds, by learned potentials and a fit to DFT's volumes"}, "values": {"filled_shells": {"Am 6d": {"electrons_per_atom": 0.7, "centre_eV": -8.57, "lower_mark_eV": -11.4, "upper_mark_eV": -5.9}, "Am 5f": {"electrons_per_atom": 7.0, "centre_eV": -0.21, "lower_mark_eV": -0.3, "upper_mark_eV": -0.1}, "H 1s": {"electrons_per_atom": 0.1, "centre_eV": -9.6, "lower_mark_eV": -11.6, "upper_mark_eV": -6.8}, "S 3p": {"electrons_per_atom": 0.9, "centre_eV": -10.69, "lower_mark_eV": -11.5, "upper_mark_eV": -8.0}, "O 2p": {"electrons_per_atom": 4.3, "centre_eV": -7.69, "lower_mark_eV": -10.9, "upper_mark_eV": -5.7}}, "shares_within_0.3_eV_of_the_valence_band_top_percent": {"Am 5f": 98, "O 2p": 1, "the rest": 1}, "shares_within_0.3_eV_of_the_conduction_band_bottom_percent": {"H 1s": 15, "Am 6d": 10, "O 2p": 7, "the rest": 68}, "shares_of_the_highest_filled_state_percent": {"Am 5f": 95, "O 2p": 3, "the rest": 1}, "shares_of_the_lowest_empty_state_percent": {"H 1s": 15, "Am 6d": 8, "O 2p": 6, "the rest": 71}, "other_spins_edge_below_the_valence_band_top_eV": 5.39, "other_spins_edge_above_the_conduction_band_bottom_eV": 0.22, "top_and_bottom_have_opposite_spins": false}, "ground_state": {"method": "r²SCAN+rVV10", "program": "our DFT code", "energy_above_hull_meV_per_atom": 73, "magnetic_order": "ferromagnetic", "kind_of_order_is_decided_in_this_method": false}, "notes_on_the_results": {"notes": ["What a shell has below the lowest energy that is counted, as in the 2s bands of N, O and F, is left out, so its count can be short. That limit may run through a band here, so the marks and centres of H 1s, S 3p and O 2p may depend on it.", "The rest of the states lies in shells that aren't named, such as most elements' outer s, or in no orbital, as between the atoms. At the conduction-band bottom it is so large that the named shells are a poor description. Most metals' empty p shells aren't projected on, so their neighbours' counts and shares take in part of that weight.", "The remaining notes are on the crystal's structure and ground state.", "The crystal's relaxation moved far from the starting structure.", "The magnetic order is undecided, since the lowest states are too close to rank with confidence.", "The gap depends on the order: in r²SCAN+rVV10 and on the same k-points, another state, with opposed spins and no net moment, has a gap that is 0.10 eV wider."]}, "run_times": {"this_property": ["Our DFT code, r²SCAN+rVV10 single point with density of states (27 atoms, 72 k-points, 588-point k-mesh for the density of states, spin-polarised): 70 s on 16 vCPUs (AMD EPYC)."]}}